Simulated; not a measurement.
{"series": "Ru(C2H5)Cl(CO)3* → Ru(C2H4)Cl(CO)3* + H*, on the clean faces of conductors", "what_changes": "the face", "about": "These values are gathered from the members' own records, and the series may have further members that aren't given here. A pair of members is compared in the methods that have both. The methods disagree on it if two put it in opposite orders, each by more than any stated margin, and it's otherwise too close to tell if one is within that margin. Signs are counted likewise. A percentage is null where the mean size is within the margin. Agreement between methods doesn't show that they're right.", "quantities": [{"quantity": "the reaction's energy, in eV", "methods_and_checks": ["Plane-wave PAW DFT. rev-vdW-DF2 made the structures and vibrations, from starts that learned potentials proposed, and r²SCAN+rVV10, optB88-vdW and RPBE are single points on those structures. optB88-vdW is close kin to rev-vdW-DF2, so their agreement shows little, and RPBE has no dispersion, so it binds large fragments too weakly. A star marks what is adsorbed. Each fragment is alone in its cell on a clean face, where a film that grows is crowded and rough. Energies are electronic, with no zero-point energy unless they say so. Against 9 binding energies of H, O and small molecules on Ru, Rh and Ir, derived from measurements, the mean absolute error was 0.33 eV (29% of the mean size) in rev-vdW-DF2, 0.49 (43%) in r²SCAN+rVV10, 0.33 (29%) in optB88-vdW and 0.29 (25%) in RPBE. In rev-vdW-DF2, all of them were too strong. RPBE's error is mostly that of NH₃ and two alkanes, which it binds too weakly or not at all. In rev-vdW-DF2, 7 differences between them of over 0.2 eV (0.61 on average) were 25% off, and 100% had the right sign. So rev-vdW-DF2 missed our pass mark (0.2 eV and 25%, with differences under 50% off and 85% right in sign). Trends between faces are barely tested. No measured case had a halogen, a precursor or a large ligand, or was on Mo or a compound. In all 26 whole reactions that were checked against tabulated enthalpies (of metal halides, carbonyls and RuO₄), all four methods put the way from the gaseous precursor to the film too far uphill, by a mean 1.6 to 1.9 eV a molecule (47% to 57% of the mean size). Their spread doesn't show this error, and how it's shared among the steps is unknown."], "members": [{"member": "Ru(0001)", "note": "Ru(C2H5)Cl(CO)3* has a ligand that touches its Ru only by another atom than the usual C, which is 2.72 Å away. Ru(C2H4)Cl(CO)3* has a ligand that touches its Ru only by another atom than the usual C, which is 2.75 Å away.", "rev-vdW-DF2": -0.64, "r²SCAN+rVV10": -0.78, "optB88-vdW": -0.52, "RPBE": -0.32}, {"member": "RuAl(100)", "rev-vdW-DF2": 0.4, "r²SCAN+rVV10": 0.58, "optB88-vdW": 0.29, "RPBE": 0.58}, {"member": "RuAl(110)", "note": "Ru(C2H5)Cl(CO)3* has a ligand that touches its Ru only by another atom than the usual C, which is 2.55 Å away. Ru(C2H4)Cl(CO)3* has a ligand that touches its Ru only by another atom than the usual C, which is 2.60 Å away.", "rev-vdW-DF2": -0.38, "r²SCAN+rVV10": -0.49, "optB88-vdW": -0.31, "RPBE": -0.2}], "agreement": {"margin": 0.05, "all methods but RPBE": {"on_each_member's_sign": {"agree": 3, "disagree": 0}, "on_each_pair's_order": {"agree": 3, "disagree": 0}}, "all methods": {"on_each_member's_sign": {"agree": 3, "disagree": 0}, "on_each_pair's_order": {"agree": 3, "disagree": 0}}, "r²SCAN+rVV10 against rev-vdW-DF2": {"on_each_member's_sign": {"agree": 3, "disagree": 0}, "on_each_pair's_order": {"agree": 3, "disagree": 0}, "mean_difference": -0.0233, "mean_absolute_difference_as_percent_of_the_mean_size": 30.3, "mean_absolute_difference_in_changes_between_members_as_percent_of_their_mean_size": 30.8}, "optB88-vdW against rev-vdW-DF2": {"on_each_member's_sign": {"agree": 3, "disagree": 0}, "on_each_pair's_order": {"agree": 3, "disagree": 0}, "mean_difference": 0.0267, "mean_absolute_difference_as_percent_of_the_mean_size": 21.1, "mean_absolute_difference_in_changes_between_members_as_percent_of_their_mean_size": 22.1}, "RPBE against rev-vdW-DF2": {"on_each_member's_sign": {"agree": 3, "disagree": 0}, "on_each_pair's_order": {"agree": 3, "disagree": 0}, "mean_difference": 0.227, "mean_absolute_difference_as_percent_of_the_mean_size": 47.9, "mean_absolute_difference_in_changes_between_members_as_percent_of_their_mean_size": 13.5}}}, {"quantity": "the barrier, as the rise from the reactants to the highest of them, the top and the products, in eV", "methods_and_checks": ["Plane-wave PAW DFT. rev-vdW-DF2 made the structures and vibrations, from starts that learned potentials proposed, and r²SCAN+rVV10, optB88-vdW and RPBE are single points on those structures. optB88-vdW is close kin to rev-vdW-DF2, so their agreement shows little, and RPBE has no dispersion, so it binds large fragments too weakly. A star marks what is adsorbed. Each fragment is alone in its cell on a clean face, where a film that grows is crowded and rough. Energies are electronic, with no zero-point energy unless they say so. Against 15 barriers of small molecules on Ru, Rh, Ir and NiAl, derived from measurements (three are those of functionals that match molecular beams, one of them RPBE), the mean absolute error was 0.41 eV (46% of the mean size) in rev-vdW-DF2, 0.50 (55%) in r²SCAN+rVV10, 0.35 (39%) in optB88-vdW and 0.16 (18%) in RPBE. On average rev-vdW-DF2 put the 7 from the gas 0.56 eV (77%) too low, the 5 splittings on the surface 0.29 eV (31%) too low and the 3 recombinations 0.28 eV (22%) too high. In rev-vdW-DF2, 29 differences between them of over 0.2 eV (0.87 on average) were 58% off, and 86% had the right sign. So rev-vdW-DF2 missed our pass mark (0.2 eV and 25%, with differences under 50% off and 85% right in sign). RPBE met it. Trends between faces are barely tested. No measured case had a halogen, a precursor or a large ligand, or was on Mo or a silicide. In all 26 whole reactions that were checked against tabulated enthalpies (of metal halides, carbonyls and RuO₄), all four methods put the way from the gaseous precursor to the film too far uphill, by a mean 1.6 to 1.9 eV a molecule (47% to 57% of the mean size). Their spread doesn't show this error, and how it's shared among the steps is unknown."], "members": [{"member": "Ru(0001)", "note": "Further bonds part past its top. Ru(C2H5)Cl(CO)3* has a ligand that touches its Ru only by another atom than the usual C, which is 2.72 Å away. Ru(C2H4)Cl(CO)3* has a ligand that touches its Ru only by another atom than the usual C, which is 2.75 Å away.", "rev-vdW-DF2": 1.03, "r²SCAN+rVV10": 0.99, "optB88-vdW": 1.17, "RPBE": 1.34}, {"member": "RuAl(100)", "rev-vdW-DF2": 1.59, "r²SCAN+rVV10": 1.58, "optB88-vdW": 1.64, "RPBE": 1.8}, {"member": "RuAl(110)", "note": "Ru(C2H5)Cl(CO)3* has a ligand that touches its Ru only by another atom than the usual C, which is 2.55 Å away. Ru(C2H4)Cl(CO)3* has a ligand that touches its Ru only by another atom than the usual C, which is 2.60 Å away.", "rev-vdW-DF2": 1.41, "r²SCAN+rVV10": 1.45, "optB88-vdW": 1.45, "RPBE": 1.71}], "agreement": {"margin": 0.05, "all methods but RPBE": {"on_each_member's_sign": {"agree": 3, "disagree": 0}, "on_each_pair's_order": {"agree": 3, "disagree": 0}}, "all methods": {"on_each_member's_sign": {"agree": 3, "disagree": 0}, "on_each_pair's_order": {"agree": 3, "disagree": 0}}, "r²SCAN+rVV10 against rev-vdW-DF2": {"on_each_member's_sign": {"agree": 3, "disagree": 0}, "on_each_pair's_order": {"agree": 3, "disagree": 0}, "mean_difference": -0.00333, "mean_absolute_difference_as_percent_of_the_mean_size": 2.2, "mean_absolute_difference_in_changes_between_members_as_percent_of_their_mean_size": 14.3}, "optB88-vdW against rev-vdW-DF2": {"on_each_member's_sign": {"agree": 3, "disagree": 0}, "on_each_pair's_order": {"agree": 3, "disagree": 0}, "mean_difference": 0.0767, "mean_absolute_difference_as_percent_of_the_mean_size": 5.7, "mean_absolute_difference_in_changes_between_members_as_percent_of_their_mean_size": 17.9}, "RPBE against rev-vdW-DF2": {"on_each_member's_sign": {"agree": 3, "disagree": 0}, "on_each_pair's_order": {"agree": 3, "disagree": 0}, "mean_difference": 0.273, "mean_absolute_difference_as_percent_of_the_mean_size": 20.3, "mean_absolute_difference_in_changes_between_members_as_percent_of_their_mean_size": 17.9}}}]}